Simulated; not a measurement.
{"formula": "SrGeS3", "space_group": "C2/m", "property": "refractive index and optical absorption", "method": {"name": "r²SCAN+rVV10 by independent particles, moved to HSE06's gap, without excitons, local fields, phonons or spin–orbit coupling", "program": "dft", "known_error": "In our tests on 54 crystals with direct gaps over 1.2 eV, it missed the refractive index measured below the gap by 3% on average, while Abbe numbers were about a quarter too high, and absorption near the edge was often only half the measured."}, "notes": ["The onsets share the error of HSE06's gap. In our tests on 150 semiconductors to which it gave 1 to 4 eV, HSE06 missed the measured gap by 0.3 eV on average, and was up to about 1 eV too narrow in ionic ones.", "The remaining notes are on the crystal's structure and ground state.", "The gap in r²SCAN+rVV10 is typically 20 to 30% too narrow, by our tests."], "values": {"refractive_index_at_long_wavelengths": 2.29, "electronic_permittivity": 5.23, "refractive_index_at_589_nm": 2.39, "refractive_index_at_589_nm_by_polarisation": {"at 25° from c": 2.27, "along b": 2.43, "at 27° from a": 2.48}, "birefringence_at_long_wavelengths": 0.179, "birefringence_at_589_nm": 0.209, "abbe_number": 16, "onset_of_direct_absorption_at_1_per_μm_eV": 3.41, "onset_above_band_gap_eV": 0.43, "onset_of_direct_absorption_at_10_per_μm_eV": 3.95, "direct_absorption_at_589_nm_per_μm": 0, "efficiency_of_an_ideal_solar_cell_0.5_μm_thick_by_direct_absorption_percent": 1.5}, "structure": {"cell": {"a": 11.668, "b": 9.028, "c": 4.565, "beta": 91.8}, "sites": [["Sr", "4i", 0.2101, 0, 0.7528], ["Ge", "4g", 0, 0.3251, 0], ["S", "4i", 0.398, 0, 0.2403], ["S", "8j", 0.1315, 0.2057, 0.2456]], "relaxed_in": "r²SCAN+rVV10", "starting_structure": "a calculated one from the Alexandria database"}, "ground_state": {"method": "r²SCAN+rVV10", "program": "dft", "energy_above_hull_meV_per_atom": 37, "magnetic_order": "none"}, "notes_on_the_results": {"notes": ["Every transition is moved up by 0.72 eV, which makes the least direct gap 3.30 eV, as in HSE06. The band gap in HSE06 is 2.98 eV, and without phonons nothing is absorbed between the two.", "The transition across r²SCAN+rVV10's least direct gap, at Γ, is forbidden or nearly so: its Kane energy 2|p|²/m is under 0.01 eV. The first transition at that point whose mean Kane energy is 1 eV or more lies 0.15 eV higher.", "Some polarisation reaches 1 per μm at 3.38 eV, and at 3.54 eV all of them do, a spread of 0.17 eV. The first polarisation lies at 19° from a and the last at 14° from c, 83° apart.", "Up to 10 eV, the mean ε₂, smoothed by 0.1 eV, has a peak of 8.8 at 7.5 eV.", "Sunlight (AM1.5G) offers 2.0 mA/cm² above the band gap of 2.98 eV, of which a film 500 nm thick on a mirror, with no reflection at its front, absorbs 0.6 by direct transitions. With only the radiative loss of a perfect absorber with that gap, a film's efficiency would be 1.5%. With so indirect a gap a real film also absorbs with a phonon's help, as silicon does, and could be far more efficient."]}, "run_times": {"this_property": ["HSE06 single point with band energies (10 atoms, 45 k-points, bands at 8 k-points): 24 s on 16 vCPUs (AMD EPYC).", "r²SCAN+rVV10 single point with independent-particle optics (10 atoms, 72 k-points, 36-point k-mesh for the optics, 97 bands, k·p interpolation between the k-points): 57 s on 4 vCPUs (AMD EPYC).", "r²SCAN+rVV10 single point with independent-particle optics (10 atoms, 72 k-points, 1 k-point for the optics, 31 empty bands): 23 s on 4 vCPUs (AMD EPYC).", "Together these used 12 vCPU-minutes."]}}